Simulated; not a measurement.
{"formula": "Zn3Ga2Se6", "space_group": "R3", "property": "lattice thermal conductivity", "of": {"temperature_K": 300}, "method": {"name": "the phonons' Boltzmann equation with three-phonon, four-phonon and isotope scattering, and wave-like tunnelling between branches, on forces from r²SCAN", "program": "The DFT code, phono3py 4.13 and FourPhonon 1.3, with our own scripts for the force constants", "known_error": "In our test of r²SCAN near 300 K on 44 crystals that are bonded in three dimensions, it lay typically 13% above single crystals' measured values and 50% above polycrystals', and one in ten was off by a factor of 2."}, "notes": ["The crystal is taken as perfectly ordered, and any mixing of its elements on one kind of site, as in a solid solution, would usually lower the conductivity, and greatly if their masses differ widely.", "The conductivity is a mean over directions, for the perfect lattice as it is at 0 K, whether or not that survives to this temperature.", "The force constants were fitted to the forces in 128 randomly displaced supercells, with Born charges found by perturbation theory with r²SCAN.", "The strongest bonds set the cubic forces' share, which says little of a loosely held atom.", "The carriers' medians are weighted by the heat that each mode carries, and that of the free path needn't be the product of the other two. These medians follow whichever modes still carry the heat, so more scattering can raise them.", "Branches are counted from the lowest at each wavevector.", "The phonons' mesh has 729 wavevectors, and a listed mode's share of the heat is that of all its equivalent wavevectors together. The modes nearest Γ also stand for the longer waves that the mesh misses, so their shares, and those of the lowest frequencies, depend on the mesh.", "Tunnelling between branches is in the conductivity, and is left out of the shares of the heat and of the medians.", "An element's sites are numbered in the order in which the structure lists them.", "Wavevectors q are in the reciprocal axes of the conventional cell.", "The remaining notes are on the crystal's structure and ground state.", "The gap in r²SCAN is typically 20 to 30% too narrow, by our tests."], "values": {"conductivity_W_per_m_K": 6.0, "conductivity_by_axis_W_per_m_K": {"a": 5.7, "b": 5.7, "c": 6.7}, "isotopically_pure_conductivity_W_per_m_K": 6.1, "conductivity_in_100_nm_grains_W_per_m_K": 2.7, "conductivity_by_axis_within_one_100_nm_grain_W_per_m_K": {"a": 2.5, "b": 2.5, "c": 3.0}, "frequency_below_which_heat_is_carried_in_100_nm_grains_cm-1": {"50%": 45, "90%": 81}, "percent_of_heat_by_the_lowest_three_branches_in_100_nm_grains": 78, "lattice_thermal_diffusivity_mm2_per_s": 3.7, "isochoric_heat_capacity_MJ_per_m3_K": 1.64, "heat_carriers": {"median_free_path_nm": 130, "median_speed_km_per_s": 2.1, "median_lifetime_ps": 58, "percent_of_heat_capacity_that_carries_half_the_heat": 0.62}, "frequency_below_which_heat_is_carried_cm-1": {"50%": 33, "90%": 59}, "percent_of_heat_by_frequency_cm-1": {"0 to 20": 19, "20 to 30": 24, "30 to 40": 21, "40 to 50": 17, "50 to 60": 10, "60 to 70": 2, "70 to 80": 2, "over 80": 5}, "percent_of_heat_by_branch": {"1": 33, "2": 32, "3": 25, "4": 2, "5": 1, "6": 1, "7 to 33": 6}, "modes_that_carry_the_most_heat": [{"branch": 3, "at": "q = (1/9, 0, 0)", "equivalent_wavevectors": 6, "frequency_cm-1": 24, "speed_km_per_s": 3.6, "lifetime_ps": 120, "percent_of_heat": 6.5}, {"branch": 1, "at": "q = (1/9, 0, 0)", "equivalent_wavevectors": 6, "frequency_cm-1": 13, "speed_km_per_s": 2.1, "lifetime_ps": 280, "percent_of_heat": 5.2}, {"branch": 2, "at": "q = (1/9, 0, 0)", "equivalent_wavevectors": 6, "frequency_cm-1": 14, "speed_km_per_s": 2.2, "lifetime_ps": 240, "percent_of_heat": 4.5}, {"branch": 3, "at": "q = (0, 1/9, 1/3)", "equivalent_wavevectors": 6, "frequency_cm-1": 33, "speed_km_per_s": 3.8, "lifetime_ps": 58, "percent_of_heat": 2.8}, {"branch": 3, "at": "q = (1/9, 0, 1/3)", "equivalent_wavevectors": 6, "frequency_cm-1": 33, "speed_km_per_s": 3.8, "lifetime_ps": 58, "percent_of_heat": 2.8}, {"branch": 1, "at": "q = (0, 1/9, 1/3)", "equivalent_wavevectors": 6, "frequency_cm-1": 18, "speed_km_per_s": 2.1, "lifetime_ps": 170, "percent_of_heat": 2.5}, {"branch": 1, "at": "q = (1/9, 0, 1/3)", "equivalent_wavevectors": 6, "frequency_cm-1": 18, "speed_km_per_s": 2.1, "lifetime_ps": 160, "percent_of_heat": 2.5}, {"branch": 2, "at": "q = (0, 0, 1/3)", "equivalent_wavevectors": 2, "frequency_cm-1": 12, "speed_km_per_s": 2.1, "lifetime_ps": 390, "percent_of_heat": 2.3}], "heat_capacity_weighted_anharmonic_linewidth_percent_of_frequency": 1.3, "cubic_forces_at_classical_thermal_displacements_percent_of_harmonic": 19, "four_phonon_percent_of_heat_carrying_phonons_scattering": 8, "tunnelling_percent_of_conductivity": 2}, "structure": {"cell": {"a": 6.867, "c": 19.353}, "sites": [["Zn", "9b", 0.0062, 0.315, 0], ["Ga", "3a", 0, 0, 0.1646], ["Ga", "3a", 0, 0, 0.5009], ["Se", "3a", 0, 0, 0.2908], ["Se", "3a", 0, 0, 0.6273], ["Se", "3a", 0, 0, 0.9475], ["Se", "9b", 0.0045, 0.3365, 0.4604]], "relaxed_in": "r²SCAN", "starting_structure": "a calculated one, made by putting other elements into a structure from the Materials Project or the Crystallography Open Database and relaxing it with the learned potential PET-OMat"}, "ground_state": {"method": "r²SCAN", "program": "dft", "energy_above_hull_meV_per_atom": 23, "magnetic_order": "none"}, "notes_on_the_results": {"notes": ["The conductivity would be 9% higher without four-phonon scattering, and unchanged in the relaxation-time approximation.", "Our own correction for the longest sound waves, which phono3py's mesh samples poorly, gives 16% of the conductivity.", "The grains' walls are taken to scatter every phonon. The conductivity in grains includes 0.11 W/(m K) of tunnelling, which was calculated again with the walls' scattering added to the modes' widths. The values by axis within one grain include tunnelling.", "By the fitted force constants, the lowest optical mode at Γ is 56 cm⁻¹, moving the atoms mostly perpendicular to c, with 54% of its kinetic energy on Se (32% on Se4 and 13% on Se3), 27% on Zn and 19% on Ga (11% on Ga1); and the lowest mode of the waves that double the cell, at q = (0, 0, 3/2), is 44 cm⁻¹, moving the atoms mostly perpendicular to c, with 52% of its kinetic energy on Se (20% on Se3 and 15% on Se1) and 47% on Zn. A mode can be low because its atoms are heavy, so these shares needn't show which atom is held most loosely.", "A separate calculation of its harmonic spectrum, by frozen waves, found no imaginary mode at its own wavevectors."]}, "run_times": {"this_property": ["Drawing of randomly displaced supercells: 2 s on 4 vCPUs (AMD EPYC).", "r²SCAN single point, 118 runs: from 8 s (33 atoms, 12 k-points) to 38 s (55 atoms, 9 k-points) on 16 vCPUs, summing to 34 min.", "r²SCAN single point, 14 runs (33 atoms, 9 k-points): 21 to 29 s each on 4 vCPUs (AMD EPYC), summing to 5.6 min.", "r²SCAN DFPT permittivity and Born charges with their ground state (11 atoms, 4×4×4 k-mesh, further k-points of its own for the field's response): 52 s on 16 vCPUs (AMD EPYC).", "phono3py and FourPhonon, phonon Boltzmann transport with three-phonon scattering and randomly sampled four-phonon processes, after a fit of force constants to given forces (11 atoms, 729 three-phonon q-points): 3.6 min on 16 vCPUs (Intel Xeon).", "Together these used 11 vCPU-hours."]}}